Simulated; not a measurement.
{"material": "amorphous SiO₂/largely crystalline HfO₂ with an oxide layer of 75% Nb and 25% Mg", "family": "dipole layers between amorphous silica and largely crystalline hafnia", "design": {"dopant": "Mg", "codopant": "Nb", "share": 75}, "added_cations_1e14_per_cm2": {"Mg": 1.81, "Nb": 5.44}, "method": "Learned potentials made this structure. NEP89 quenched the two films, and PET-MAD relaxed them, and then, with every mass set to 25 u, melted the middle of the stack at 5000 K, held it at 3200 K for 4.5 ps, cooled it to 1400 K in 9 ps and then to 100 K, and relaxed it. r²SCAN at 500 eV (PAW, Γ point, dipole correction) then relaxed it for up to 12 steps, towards 0.12 eV/Å. Atoms tagged 0 stayed where the potentials put them, and those tagged 2 moved as one body. The undoped stacks' and crystalline oxides' values were calculated beforehand in the DFT code, with the same PAW files. A threshold shift is the vacuum step of a blank, which is the same stack with a layer of HfO₂, less this stack's.", "check_against_measurements": "This method missed its check: for six elements, differences between mean shifts were 0.32 V off, where 0.25 was allowed and predicting no change gives 0.44. That supports a large change's direction, and not its size. The other quantities are unchecked. No measured shift was compared for Nb.", "limits": "There is no silicon channel, gate metal or fixed charge, and the layer was put at the interface by hand. The potentials have no explicit long-range electrostatics. PET-MAD's energies favour large dipoles more than r²SCAN's do, so it probably exaggerates differences between layers. The slab's free faces can set its gap. The melt's height is fixed by an assumed volume for each oxide, which the added thickness mostly repeats.", "note": "This is one small glass. Its step scatters from glass to glass by 0.6 to 1.2 V, depending on the layer, so only the mean of many is a prediction. A state's shares are as the DFT code divides it among the atoms, and another division would give other shares.", "zero_of_the_shifts": "The blank only adds HfO₂ to HfO₂, which should shift nothing, yet its vacuum step lies 0.26 ± 0.05 V from that of the stack with no layer, for an unknown cause. So the zero of these shifts is unsure by about that much, and those from the blank were mostly more negative than the measured ones. This layer's mean shift is negative from the blank and positive from the stack with no layer, so the calculation doesn't show which way it moves a threshold.", "threshold_shift_of_all_cells_V": {"mean": -0.23, "standard_error": 0.07, "cells": 128, "mean_from_the_stack_with_no_layer": 0.035}, "r2SCAN": {"vacuum_step_hafnia_less_silica_eV": -1.762, "slab_gap_eV": 2.903, "highest_filled_state_shares": {"Si": 0.04, "O": 0.94, "Hf": 0.0, "Nb": 0.0, "Mg": 0.01}, "lowest_empty_state_shares": {"Si": 0.0, "O": 0.31, "Hf": 0.04, "Nb": 0.64, "Mg": 0.0}, "threshold_shift_V": -0.017, "largest_force_left_eV_per_angstrom": 0.078, "dopants": {"Mg": {"effective_coordination_number": 3.35, "oxygen_bond_angstrom": 1.957, "share_of_its_oxygens_on_Si": 0.5, "share_of_its_oxygens_on_Hf": 0.12}, "Nb": {"effective_coordination_number": 4.69, "oxygen_bond_angstrom": 1.92, "share_of_its_oxygens_on_Si": 0.15, "share_of_its_oxygens_on_Hf": 0.65}}, "Si_O_Si_bridges": 44, "oxygens_on_one_Si": 8, "O_O_bonds": 0}, "structure_from_the_learned_potentials": {"cell_angstrom": [10.5, 10.5, 29.0], "elements": "Si O O Si O O O O O O O O O O Si O O O O Si O Si O Si O O O Si O O Si O Si Si O O O O O Si O O Si Si Si Si Si O O O O O O Si Si O O O Si Si Si Si O O O O O O Si Si O O O O O Hf O O Hf Hf O O O Hf Hf O Hf O Hf O O Hf O O O O O O O O O O Hf Hf O Hf O Hf Hf Hf O O Hf O O O O O O O O Hf O O O O O O Hf O O Hf O Hf Hf O Hf O Hf Hf Hf O O O Nb O Nb Nb O O Nb O O O Mg O O O O O Mg Nb O O O O O O Nb", "tags": "0110000011001011011111110101001001100110111010111110011011000011000001101222211212122212221112222212212111211111211122111211212112221111222121221111111111111111111111111", "positions_angstrom": [[5.218, 5.362, 7.791], [9.87, 9.229, 11.842], [8.53, 5.888, 9.634], [4.324, 3.213, 5.902], [1.137, 1.319, 5.717], [6.629, 0.207, 5.92], [0.399, 10.289, 7.872], [4.559, 6.758, 7.232], [3.047, 4.695, 9.429], [1.204, 0.246, 11.152], [2.836, 3.386, 5.26], [2.194, 7.564, 6.448], [0.908, 8.499, 9.826], [7.838, 1.337, 8.037], [1.774, 3.73, 9.026], [0.539, 4.752, 9.271], [4.456, 1.588, 6.03], [8.923, 9.171, 9.422], [6.61, 7.217, 11.005], [10.399, 3.891, 14.764], [5.818, 5.45, 9.304], [4.252, 9.97, 9.217], [3.505, 0.663, 10.008], [6.267, 3.417, 11.574], [0.028, 6.51, 5.299], [6.436, 2.884, 13.09], [10.154, 7.907, 7.453], [0.942, 9.151, 11.347], [5.563, 3.87, 5.026], [4.366, 4.037, 7.324], [2.318, 1.335, 10.895], [4.326, 9.26, 6.079], [7.028, 4.199, 5.727], [9.48, 4.796, 8.879], [7.351, 9.666, 11.789], [3.38, 8.829, 8.444], [7.637, 2.713, 5.936], [5.03, 9.071, 10.288], [4.78, 3.936, 11.258], [1.472, 2.885, 5.996], [4.065, 6.58, 11.046], [5.247, 1.321, 15.19], [5.097, 7.815, 11.284], [0.607, 7.782, 6.129], [3.617, 5.029, 10.927], [0.201, 0.11, 6.25], [8.707, 9.868, 10.902], [7.187, 4.81, 11.578], [3.863, 6.375, 16.418], [5.921, 4.892, 18.18], [5.016, 8.375, 12.804], [1.792, 2.91, 7.588], [9.182, 0.542, 5.939], [7.062, 5.861, 10.293], [8.062, 1.983, 9.511], [9.522, 5.233, 7.349], [6.729, 2.465, 10.346], [1.648, 2.542, 10.08], [10.381, 8.952, 8.685], [7.81, 1.194, 6.435], [5.103, 0.162, 6.472], [3.623, 8.076, 7.018], [8.898, 3.33, 9.207], [8.802, 0.961, 10.518], [5.194, 0.178, 8.079], [0.514, 9.245, 5.415], [6.644, 5.122, 7.022], [0.252, 3.848, 5.523], [9.777, 5.136, 5.762], [2.601, 3.424, 13.071], [2.773, 1.993, 12.308], [8.309, 4.967, 5.04], [9.67, 2.48, 15.04], [5.462, 8.42, 22.15], [5.464, 5.701, 21.965], [1.966, 6.956, 23.547], [1.965, 5.702, 21.965], [1.509, 9.702, 18.169], [8.842, 5.808, 19.823], [5.46, 1.7, 23.539], [7.157, 9.816, 20.23], [3.71, 0.407, 23.903], [3.757, 6.919, 19.523], [7.211, 9.538, 22.436], [0.213, 4.293, 22.453], [1.96, 3.175, 22.157], [8.509, 1.17, 15.887], [7.209, 2.848, 23.973], [8.959, 1.7, 23.541], [8.962, 3.179, 22.16], [7.313, 1.801, 19.924], [3.513, 2.655, 17.801], [3.693, 9.898, 20.371], [7.211, 8.102, 23.969], [1.956, 0.452, 21.952], [8.966, 5.707, 21.971], [8.959, 0.453, 21.952], [1.964, 8.422, 22.149], [8.893, 4.469, 18.299], [0.21, 2.847, 23.974], [5.46, 0.45, 21.951], [7.122, 2.811, 16.251], [3.712, 4.29, 22.446], [2.013, 0.43, 19.883], [0.223, 7.122, 20.282], [5.371, 5.877, 19.929], [3.714, 8.104, 23.968], [2.151, 5.761, 19.809], [7.236, 3.143, 18.385], [0.175, 3.386, 18.306], [7.676, 0.027, 14.421], [2.157, 4.332, 18.27], [5.463, 6.954, 23.548], [9.497, 4.912, 13.986], [1.677, 7.146, 14.993], [7.17, 10.407, 16.985], [7.209, 0.406, 23.908], [3.716, 5.659, 23.92], [9.126, 9.666, 18.52], [7.632, 7.598, 13.864], [3.765, 4.553, 20.378], [3.713, 9.539, 22.432], [8.992, 1.953, 17.952], [0.206, 4.559, 20.107], [7.213, 5.659, 23.926], [0.41, 4.479, 16.269], [8.963, 8.425, 22.158], [0.246, 9.746, 20.353], [9.038, 0.738, 19.79], [5.463, 3.174, 22.154], [0.22, 5.66, 23.929], [1.959, 1.7, 23.54], [2.308, 10.052, 15.018], [5.393, 0.558, 19.812], [7.302, 8.649, 18.466], [3.56, 0.676, 17.091], [0.214, 9.541, 22.434], [0.208, 0.406, 23.909], [8.965, 6.957, 23.554], [1.86, 5.969, 16.387], [7.212, 4.293, 22.451], [1.338, 3.522, 14.053], [3.71, 2.848, 23.969], [0.217, 8.103, 23.967], [1.514, 0.211, 16.47], [0.346, 1.795, 19.697], [6.784, 9.119, 13.555], [0.113, 8.302, 18.87], [10.219, 0.05, 16.124], [5.36, 9.577, 18.368], [5.297, 10.387, 16.509], [2.013, 8.454, 12.229], [4.494, 3.768, 16.414], [3.962, 3.571, 13.94], [2.7, 8.424, 13.949], [3.39, 1.844, 19.66], [1.531, 2.068, 17.209], [6.302, 5.132, 14.896], [9.076, 7.28, 18.32], [6.514, 7.327, 17.036], [7.831, 5.637, 13.612], [5.575, 3.109, 14.853], [2.487, 4.678, 12.032], [7.051, 7.086, 19.81], [5.468, 1.977, 18.266], [5.316, 9.125, 15.217], [7.234, 4.514, 20.31], [1.345, 6.953, 18.047], [5.586, 5.83, 16.513]]}, "structure_after_r2SCAN": {"cell_angstrom": [10.5, 10.5, 29.0], "elements": "Si O O Si O O O O O O O O O O Si O O O O Si O Si O Si O O O Si O O Si O Si Si O O O O O Si O O Si Si Si Si Si O O O O O O Si Si O O O Si Si Si Si O O O O O O Si Si O O O O O Hf O O Hf Hf O O O Hf Hf O Hf O Hf O O Hf O O O O O O O O O O Hf Hf O Hf O Hf Hf Hf O O Hf O O O O O O O O Hf O O O O O O Hf O O Hf O Hf Hf O Hf O Hf Hf Hf O O O Nb O Nb Nb O O Nb O O O Mg O O O O O Mg Nb O O O O O O Nb", "tags": "0110000011001011011111110101001001100110111010111110011011000011000001101222211212122212221112222212212111211111211122111211212112221111222121221111111111111111111111111", "positions_angstrom": [[5.218, 5.362, 7.791], [9.878, 9.188, 11.827], [8.574, 5.845, 9.629], [4.324, 3.213, 5.902], [1.137, 1.319, 5.717], [6.629, 0.207, 5.92], [0.399, 10.289, 7.872], [4.559, 6.758, 7.232], [3.083, 4.572, 9.498], [1.269, 0.151, 11.223], [2.836, 3.386, 5.26], [2.194, 7.564, 6.448], [0.912, 8.481, 9.81], [7.838, 1.337, 8.037], [1.784, 3.669, 9.051], [0.593, 4.747, 9.269], [4.456, 1.588, 6.03], [8.921, 9.154, 9.406], [6.645, 7.186, 10.916], [10.677, 3.546, 14.811], [5.839, 5.384, 9.3], [4.258, 9.962, 9.216], [3.521, 0.656, 10.015], [6.372, 3.328, 11.508], [0.028, 6.51, 5.299], [6.696, 2.645, 12.933], [10.154, 7.907, 7.453], [0.952, 9.063, 11.355], [5.563, 3.87, 5.026], [4.366, 4.037, 7.324], [2.319, 1.284, 10.913], [4.326, 9.26, 6.079], [7.028, 4.199, 5.727], [9.535, 4.769, 8.869], [7.359, 9.589, 11.734], [3.38, 8.829, 8.444], [7.637, 2.713, 5.936], [5.01, 9.046, 10.301], [4.874, 3.846, 11.27], [1.472, 2.885, 5.996], [4.117, 6.502, 11.017], [5.6, 0.875, 15.009], [5.136, 7.753, 11.236], [0.607, 7.782, 6.129], [3.706, 4.94, 10.953], [0.201, 0.11, 6.25], [8.724, 9.839, 10.887], [7.259, 4.744, 11.542], [4.212, 5.851, 16.275], [6.322, 4.364, 18.059], [5.086, 8.201, 12.796], [1.792, 2.91, 7.588], [9.182, 0.542, 5.939], [7.099, 5.808, 10.26], [8.137, 1.956, 9.485], [9.522, 5.233, 7.349], [6.772, 2.444, 10.23], [1.609, 2.471, 10.096], [10.381, 8.952, 8.685], [7.81, 1.194, 6.435], [5.103, 0.162, 6.472], [3.623, 8.076, 7.018], [9.006, 3.286, 9.201], [8.845, 0.936, 10.52], [5.194, 0.178, 8.079], [0.514, 9.245, 5.415], [6.644, 5.122, 7.022], [0.252, 3.848, 5.523], [9.777, 5.136, 5.762], [2.888, 3.325, 13.142], [2.773, 1.931, 12.334], [8.309, 4.967, 5.04], [10.155, 2.027, 14.888], [5.89, 7.851, 22.009], [5.892, 5.132, 21.824], [2.394, 6.386, 23.406], [2.393, 5.132, 21.824], [1.922, 9.159, 18.014], [9.237, 5.28, 19.702], [5.888, 1.131, 23.398], [7.591, 9.26, 20.097], [4.139, -0.162, 23.762], [4.178, 6.383, 19.406], [7.64, 8.968, 22.294], [0.641, 3.723, 22.312], [2.388, 2.606, 22.016], [8.975, 0.7, 15.757], [7.637, 2.278, 23.832], [9.387, 1.131, 23.4], [9.39, 2.609, 22.019], [7.728, 1.246, 19.77], [3.903, 2.153, 17.717], [4.121, 9.336, 20.23], [7.639, 7.532, 23.828], [2.384, -0.118, 21.811], [9.394, 5.137, 21.83], [9.387, -0.116, 21.811], [2.392, 7.853, 22.008], [9.257, 3.922, 18.244], [0.638, 2.277, 23.833], [5.889, -0.12, 21.81], [7.534, 2.316, 16.102], [4.14, 3.721, 22.304], [2.435, -0.145, 19.741], [0.677, 6.561, 20.144], [5.79, 5.333, 19.807], [4.142, 7.534, 23.827], [2.574, 5.226, 19.653], [7.638, 2.602, 18.245], [0.565, 2.876, 18.198], [8.04, -0.4, 14.34], [2.564, 3.799, 18.128], [5.891, 6.384, 23.407], [9.749, 4.511, 13.994], [2.036, 6.715, 14.888], [7.624, 9.982, 16.918], [7.637, -0.164, 23.767], [4.144, 5.089, 23.779], [9.573, 9.115, 18.371], [7.847, 7.253, 13.591], [4.192, 3.994, 20.218], [4.141, 8.969, 22.29], [9.414, 1.441, 17.812], [0.632, 4.002, 19.987], [7.641, 5.089, 23.784], [0.557, 4.064, 16.357], [9.391, 7.855, 22.016], [0.688, 9.161, 20.21], [9.462, 0.18, 19.641], [5.891, 2.605, 22.013], [0.648, 5.09, 23.788], [2.387, 1.131, 23.399], [2.755, 9.617, 14.884], [5.801, 0.026, 19.684], [7.734, 8.13, 18.333], [3.965, 0.174, 17.001], [0.642, 8.971, 22.292], [0.636, -0.164, 23.768], [9.393, 6.388, 23.413], [2.226, 5.404, 16.142], [7.64, 3.723, 22.31], [1.799, 3.579, 14.337], [4.138, 2.278, 23.828], [0.645, 7.534, 23.826], [1.943, -0.282, 16.336], [0.767, 1.21, 19.556], [7.0, 8.802, 13.473], [0.558, 7.727, 18.71], [10.648, -0.451, 15.977], [5.791, 9.083, 18.23], [5.746, 9.995, 16.436], [1.967, 8.267, 12.214], [4.901, 3.26, 16.321], [4.318, 3.281, 13.88], [2.974, 8.018, 13.752], [3.817, 1.283, 19.548], [1.947, 1.578, 17.056], [6.691, 4.692, 14.828], [9.499, 6.725, 18.19], [6.894, 6.828, 16.932], [8.128, 5.3, 13.511], [5.938, 2.665, 14.746], [2.681, 4.613, 12.164], [7.47, 6.548, 19.67], [5.87, 1.423, 18.109], [5.767, 8.695, 15.187], [7.622, 3.971, 20.195], [1.771, 6.39, 17.87], [5.943, 5.344, 16.426]]}, "run_times": ["melt and quench of 2 cells with the learned potential PET-MAD, 64 runs (169 atoms): 3,470 to 7,090 s each on 4 vCPUs (AMD EPYC, Intel Xeon).", "r²SCAN relaxation, 128 runs (169 atoms): 114 to 1,054 s each on 16 vCPUs (AMD EPYC, Intel Xeon).", "HSE06 single point, 4 runs (169 atoms): 475 to 845 s each on 16 vCPUs (AMD EPYC, Intel Xeon)."]}